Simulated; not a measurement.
{"formula": "Ba2BiNbO6", "space_group": "C2/m", "property": "spin–orbit splittings at the band edges", "method": {"name": "r²SCAN with spin–orbit coupling", "program": "dft", "known_error": "In our tests on 11 semiconductors with no atom heavier than tellurium, r²SCAN's split-off energies were typically 5% under the measured ones (in Carrier and Wei, arXiv:cond-mat/0403409), while its gaps are usually too narrow, and its spin splittings have had only one test against measurement (Sakano et al., arXiv:1205.3005)."}, "notes": ["The bands, and so the gap, were made self-consistent with spin–orbit coupling, with no atom moved.", "The crystal has an inversion, which with time reversal keeps every level twofold, so no band's spins are split.", "Coordinates of k are in the reciprocal axes of the conventional cell.", "The remaining notes are on the crystal's structure and ground state.", "With spin–orbit coupling a gap in r²SCAN is usually too narrow, so it needn't be nearer the real one than the gap without."], "values": {"r²SCAN_gap_without_the_coupling_eV": 2.38, "r²SCAN_gap_with_the_coupling_eV": 2.01, "valence_top_at": "zone-boundary point k = (0.5, 0.5, 0)", "conduction_bottom_at": "zone-boundary point k = (1, 0, −0.5)", "valence_spin_splitting_meV": 0, "valence_spin_splitting_coefficient_α_eV_Å": 0, "conduction_spin_splitting_meV": 0, "conduction_spin_splitting_coefficient_α_eV_Å": 0}, "measured": ["Measured on Ba2BiNbO6 (double perovskite, R-3): band gap 2.8 eV (film, 300 K, UV-vis-NIR absorption)."], "structure": {"cell": {"a": 10.46, "b": 6.044, "c": 6.111, "beta": 125.28}, "sites": [["Ba", "4i", 0.2489, 0, 0.744], ["Bi", "2a", 0, 0, 0], ["Nb", "2d", 0, 0.5, 0.5], ["O", "4i", 0.271, 0, 0.2066], ["O", "8j", 0.0351, 0.2675, 0.3075]], "relaxed_in": "r²SCAN", "starting_structure": "a calculated one from the Alexandria database"}, "ground_state": {"method": "r²SCAN", "program": "dft", "energy_above_hull_meV_per_atom": 22, "magnetic_order": "none"}, "notes_on_the_results": {"notes": ["Without the coupling, the conduction edge at the zone-boundary point k = (1, 0, −0.5) has three levels within 858 meV. With it, the second pair of levels there lies 672 meV higher than the first, and the third 1.19 eV higher. The closest fit to one threefold level has a split-off energy of 727 meV. That doesn't count as a value, since levels so far apart may be unrelated, and fit by chance.", "Without the coupling, the valence edge isn't a threefold level that lies clear of the other bands, so it gets no split-off energy.", "The remaining notes are on the crystal's structure and ground state.", "Without spin–orbit coupling, a wide gap in r²SCAN of an oxide of Bi is typically within about 10% of the measured edge of absorption."]}, "run_times": {"this_property": ["r²SCAN+SOC single point with band energies (10 atoms, 4×4×4 k-mesh, with a search for the band edges over many further k-points): 9 s on 16 vCPUs (Intel Xeon)."]}}